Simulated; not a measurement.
{"formula": "BaSn3S4", "space_group": "Cmcm", "property": "spin–orbit splittings at the band edges", "method": {"name": "r²SCAN with spin–orbit coupling", "program": "dft", "known_error": "In our tests on 11 semiconductors with no atom heavier than tellurium, r²SCAN's split-off energies were typically 5% under the measured ones (in Carrier and Wei, arXiv:cond-mat/0403409), while its gaps are usually too narrow, and its spin splittings have had only one test against measurement (Sakano et al., arXiv:1205.3005)."}, "notes": ["The bands, and so the gap, were made self-consistent with spin–orbit coupling, with no atom moved.", "The crystal has an inversion, which with time reversal keeps every level twofold, so no band's spins are split.", "Coordinates of k are in the reciprocal axes of the conventional cell."], "caution": "The crystal's structure or ground state is in some doubt; see the notes after the results.", "values": {"r²SCAN_gap_without_the_coupling_eV": 0.3, "r²SCAN_gap_with_the_coupling_eV": 0.33, "valence_top_at": "zone-boundary point k = (1, 0, 0)", "conduction_bottom_at": "zone-boundary point k = (1, 0, 0)", "valence_spin_splitting_meV": 0, "valence_spin_splitting_coefficient_α_eV_Å": 0, "conduction_spin_splitting_meV": 0, "conduction_spin_splitting_coefficient_α_eV_Å": 0}, "structure": {"cell": {"a": 9.304, "b": 8.167, "c": 11.804}, "sites": [["Ba", "4c", 0, 0.1873, 0.25], ["Sn", "4c", 0, 0.7292, 0.25], ["Sn", "8e", 0.2989, 0, 0], ["S", "8f", 0, 0.2778, 0.5061], ["S", "8g", 0.1969, 0.5101, 0.25]], "relaxed_in": "r²SCAN+rVV10", "starting_structure": "a calculated one from the Open Quantum Materials Database"}, "ground_state": {"method": "r²SCAN+rVV10", "program": "dft", "energy_above_hull_meV_per_atom": 60, "magnetic_order": "none"}, "notes_on_the_results": {"notes": ["Without the coupling, neither edge is a threefold level that lies clear of the other bands, so no split-off energy is given.", "The remaining notes are on the crystal's structure and ground state.", "Another structure of this formula, one from the Materials Project in space group Pm, lies 17 meV per atom below the crystal.", "In r²SCAN+rVV10, a gap as narrow as this crystal's is often half the real one, or less."]}, "run_times": {"this_property": ["r²SCAN single point, 2 runs (16 atoms): 10 s (18 k-points) and 18 s (96 k-points) on 4 vCPUs (AMD EPYC).", "r²SCAN single point with band energies (16 atoms, 48 k-points, bands at 70 k-points): 16 s on 16 vCPUs (AMD EPYC).", "r²SCAN single point with band energies (16 atoms, 48 k-points, bands at 14 k-points): 17 s on 4 vCPUs (AMD EPYC).", "r²SCAN+SOC single point with band energies (16 atoms, 48 k-points, with a search for the band edges over many further k-points): 34 s on 16 vCPUs (AMD EPYC).", "Together these used 16 vCPU-minutes."]}}